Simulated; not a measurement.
{"formula": "LaTaO4", "space_group": "Cmc2_1", "property": "Pockels effect", "method": {"name": "r²SCAN perturbation theory for χ⁽²⁾, the Raman tensors, the Born charges and the vibrations at Γ, in a clamped cell at 0 K and at low optical frequency", "program": "The DFT code, with our own scripts for combining those by Veithen, Gonze and Ghosez's formula", "known_error": "In our tests on ten bulk crystals with gaps over 1.5 eV in r²SCAN, a main entry was typically 16% from the measured one and 0.6 to 1.3 times it, but three or four times off against films of AlN and GaN, and other entries were rougher."}, "notes": ["r is in Voigt's notation, with x, y and z along a, b and c. Symmetry gives the entries that aren't listed, and all change sign in the inverted crystal.", "Each largest value is over all polarisations of the light and directions of the field. The field's sense, which isn't given, is the one that makes r positive, and its parts' signs follow that.", "A field E changes the refractive index n by −n³rE/2.", "A direction in square brackets is a lattice vector's.", "The values leave out spin–orbit coupling.", "The remaining notes are on the crystal's structure and ground state.", "In a wide-gap oxide of Ti, V, Nb, Ta, Mo or W, the gap in r²SCAN is typically 0 to 15% below the measured edge of absorption, by our tests."], "caution": "Some of these results are doubtful; see the notes after them.", "structure": {"cell": {"a": 3.952, "b": 14.714, "c": 5.648}, "sites": [["La", "4a", 0, 0.1712, 0], ["Ta", "4a", 0, 0.4149, 0.047], ["O", "4a", 0, 0.0865, 0.5798], ["O", "4a", 0, 0.301, 0.2534], ["O", "4a", 0, 0.3368, 0.78], ["O", "4a", 0, 0.4693, 0.3898]], "relaxed_in": "r²SCAN", "starting_structure": "a measured one from the Crystallography Open Database"}, "values": {"largest_r_pm_per_V": 14.5, "largest_n3r_pm_per_V": 149, "largest_n3r_over_the_permittivity_along_the_field_pm_per_V": 3.6, "of_the_largest_r": {"light_polarised": "at θ = 42° from z and φ = 0° from x", "field": "at θ = 61° from z and φ = 0° from x", "electrons_part_pm_per_V": 0.72, "ions_part_pm_per_V": 13.8, "clamped_permittivity_along_the_field": 58.1, "vibrations_that_give_most": [{"frequency_cm-1": 155, "part_pm_per_V": 6.52, "kinetic_energy": "84% on O and 14% on La"}, {"frequency_cm-1": 95, "part_pm_per_V": 3.78, "kinetic_energy": "50% on Ta and 46% on La"}, {"frequency_cm-1": 276, "part_pm_per_V": 1.56, "kinetic_energy": "72% on O and 27% on Ta"}]}, "of_the_largest_n3r_over_the_permittivity": {"light_polarised": "along [101]", "field": "at θ = 19° from z and φ = 0° from x", "refractive_index": 2.169, "r_pm_per_V": 11.1, "electrons_part_pm_per_V": 0.89, "ions_part_pm_per_V": 10.2, "clamped_permittivity_along_the_field": 31.4, "vibrations_that_give_most": [{"frequency_cm-1": 276, "part_pm_per_V": 3.36, "kinetic_energy": "72% on O and 27% on Ta"}, {"frequency_cm-1": 155, "part_pm_per_V": 2.32, "kinetic_energy": "84% on O and 14% on La"}]}, "r_pm_per_V": {"r51": -12.8, "r33": -9.04, "r13": -4.37, "r23": -2.26, "r42": -0.37}, "electrons_parts_pm_per_V": {"r51": -0.42, "r33": -1.0, "r13": -0.4, "r23": -0.1, "r42": -0.09}, "ions_parts_pm_per_V": {"r51": -12.4, "r33": -8.04, "r13": -3.97, "r23": -2.17, "r42": -0.27}, "refractive_indices_for_light_polarised": {"along a": 2.202, "along b": 2.139, "along c": 2.154}}, "ground_state": {"method": "r²SCAN", "program": "dft", "energy_above_hull_meV_per_atom": 0, "magnetic_order": "none"}, "notes_on_the_results": {"notes": ["The electrons' response keeps r²SCAN's own gap, which is about 3.9 eV on its k-mesh, though a mesh can miss the band edges. The cell is clamped, as above its acoustic resonances, so the part that a piezoelectric strain adds is left out.", "The product n³r is largest for about the same light and field as r.", "The k-points, the basis and the real-space grids leave an error of up to about 18% of the largest entry of χ⁽²⁾ or of the Raman tensors. That is the program's own bound, whose part from the k-points was 2 to 25 times the true error in our tests."]}, "run_times": {"this_property": ["r²SCAN DFPT Raman tensors and χ⁽²⁾ with their ground state, 2 runs (12 atoms, 48 k-points): 9.1 min (48-point k-mesh for the field's response in a reduced basis) and 12 min (144-point k-mesh for the field's response in a reduced basis) on 16 vCPUs (AMD EPYC).", "r²SCAN DFPT Γ-point phonons, permittivity and Born charges with their ground state (12 atoms, 48 k-points, 48-point k-mesh for the field's response in a reduced basis): 4.2 min on 16 vCPUs (AMD EPYC).", "Together these used 6.6 vCPU-hours."]}}